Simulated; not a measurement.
{"formula": "La3Rh7P4", "space_group": "C2/m", "property": "relaxed structure and formation energy", "method": {"name": "r²SCAN", "program": "dft", "known_error": "On compounds other than oxides and halides in our tests, it missed measured formation enthalpies by 0.06 eV per atom and volumes by 1.6% on average. Its competing phases and elements may have used any of our builds. Put on one zero, their energies agreed within 0.13 meV per atom in nine of ten, but about one magnetic run in fifty ended in another state."}, "notes": ["A learned potential took the relaxation's first steps, and DFT finished it. No distortion of lower symmetry was looked for, except any that an order of spins or orbitals brings, so the crystal may be unstable against one.", "The hull is built from a list of measured and predicted phases of these elements, in the same method. Most of those were relaxed by a learned potential and then loosely by DFT, which in a few left the potential's cell as it was.", "In our tests the cohesive energies of 22 transition metals missed by 0.4 eV per atom on average, and a compound carries its elements' errors in proportion.", "The states at the Fermi level are averaged over about 0.1 eV.", "A label such as La1 counts that element's sites, in the structure's order.", "The formation energy is relative to double hcp La, fcc Rh and black P (measured enthalpies usually start from red P or else from white P, which lies higher).", "Our list of phases has no other structure of this formula, so none was compared."], "structure": {"cell": {"a": 15.488, "b": 4.009, "c": 9.584, "beta": 126.51}, "sites": [["La", "2a", 0, 0, 0], ["La", "4i", 0.328, 0, 0.3287], ["Rh", "2c", 0, 0, 0.5], ["Rh", "4i", 0.1706, 0, 0.4232], ["Rh", "4i", 0.2987, 0, 0.9592], ["Rh", "4i", 0.4962, 0, 0.7333], ["P", "4i", 0.1098, 0, 0.8309], ["P", "4i", 0.336, 0, 0.712]], "relaxed_in": "r²SCAN", "before_relaxation": {"source": "a calculated one from the Alexandria database", "space_group": "C2/m", "cell": {"a": 15.467, "b": 4.035, "c": 9.523, "beta": 125.88}, "sites": [["La", "2a", 0, 0, 0], ["La", "4i", 0.3283, 0, 0.3298], ["Rh", "2c", 0, 0, 0.5], ["Rh", "4i", 0.1696, 0, 0.4219], ["Rh", "4i", 0.3, 0, 0.9555], ["Rh", "4i", 0.4957, 0, 0.7337], ["P", "4i", 0.1096, 0, 0.8295], ["P", "4i", 0.3349, 0, 0.7171]]}}, "values": {"formation_energy_eV_per_atom": -1.058, "energy_above_hull_meV_per_atom": 102, "cohesive_energy_eV_per_atom": 5.59, "band_gap_eV": 0.0, "states_at_fermi_level_per_eV_per_atom": 0.64, "unenhanced_sommerfeld_coefficient_mJ_per_K2_per_mol_of_atoms": 1.52, "density_g_per_cm3": 8.75, "volume_Å3_per_atom": 17.08, "magnetic_order": "none", "dimensions_of_bonding": 3, "is_polar": false, "nearest_neighbours_Å": {"Rh–P": 2.36, "La–Rh": 2.93, "La–P": 2.97}, "neighbours": {"La1": "6 P (2 at 2.97 and 4 at 3.12 Å), 10 Rh (4 at 3.22, 2 at 3.27 and 4 at 3.53 Å) and 4 La (2 at 4.01 and 2 at 4.09 Å) [LaP₆ octahedron, angles 80 to 100°]", "La2": "10 Rh at 2.93 to 3.29 Å and 4 P (2 at 3.01 and 2 at 3.07 Å) [1 more P at 3.60 Å]", "Rh1": "2 P at 2.56 Å (180° apart), 4 La at 2.93 Å and 6 Rh (4 at 3.03 and 2 at 3.14 Å)", "Rh2": "3 P (2 at 2.36 and 1 at 2.41 Å), 5 Rh (2 at 2.81, 2 at 2.89 and 1 at 3.14 Å) and 4 La (1 at 3.06, 2 at 3.10 and 1 at 3.27 Å)", "Rh3": "4 P (1 at 2.41, 2 at 2.59 and 1 at 2.75 Å), 3 Rh (1 at 2.76 and 2 at 2.88 Å) and 5 La (2 at 3.01, 1 at 3.29 and 2 at 3.53 Å) [RhP₄ tetrahedron, uneven bonds, angles 102 to 112°]", "Rh4": "3 P (1 at 2.37 and 2 at 2.46 Å), 5 Rh (1 at 2.76, 2 at 2.89 and 2 at 3.03 Å) and 4 La (1 at 3.11, 1 at 3.13 and 2 at 3.22 Å)", "P1": "6 Rh at 2.41 to 2.59 Å and 3 La (1 at 2.97 and 2 at 3.01 Å)", "P2": "5 Rh (4 at 2.36 to 2.41 and 1 at 2.75 Å) and 4 La (2 at 3.07 and 2 at 3.12 Å)"}, "lowest_mixture_of_other_formulas": [{"formula": "LaRh2P", "space_group": "Cmcm", "share_of_atoms": 0.508, "formation_energy_eV_per_atom": -1.157, "structure_is_from": "OQMD"}, {"formula": "La7Rh17P12", "space_group": "C2/m", "share_of_atoms": 0.286, "formation_energy_eV_per_atom": -1.214, "structure_is_by_analogy": true}, {"formula": "La2Rh7P4", "space_group": "Pmn2_1", "share_of_atoms": 0.206, "formation_energy_eV_per_atom": -1.093, "structure_is_by_analogy": true}], "energy_above_that_mixture_meV_per_atom": 102}, "notes_on_the_results": {"notes": ["Through its 6 P, La1 shares edges with 4 La and 10 Rh, and corners with 8 La (La–P–La 135 to 138°) and 12 Rh. Through its 4 P, La2 shares edges with 3 La and 5 Rh, and corners with 4 La (La–P–La 135 to 138°) and 12 Rh. Through its 2 to 4 P, each Rh shares edges with 0 to 5 La and 0 to 3 Rh, and corners with 3 to 8 La and 8 to 13 Rh (Rh–P–Rh 74 to 150°).", "No lower state came from starting with parallel or opposed spins."]}, "run_times": {"relaxation_and_ground_state": ["The learned potential PET-MAD, first guess at the structure, which DFT may not use (14 atoms): 12 s on 4 vCPUs (AMD EPYC).", "r²SCAN single point, 4 runs (14 atoms): from 19 s (135 k-points, light settings) to 31 s (40 k-points, spin-polarised) on 4 vCPUs (Intel Xeon), summing to 90 s.", "r²SCAN single point, 10 runs: from 10 s (14 atoms, 135 k-points, spin-polarised, light settings) to 62 s (28 atoms, 72 k-points, spin-polarised, light settings) on 16 vCPUs (Intel Xeon), summing to 5.3 min.", "r²SCAN relaxation (14 atoms, 160 k-points, 7 steps): 32 s on 16 vCPUs (Intel Xeon).", "r²SCAN single point with band energies (14 atoms, 192 k-points, bands at 309 k-points): 34 s on 16 vCPUs (Intel Xeon).", "Together these used 1.8 vCPU-hours."]}}